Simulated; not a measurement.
{"formula": "La6CoRh2Pt", "space_group": "R3", "property": "optical response and colour of a metal", "method": {"name": "r²SCAN", "program": "dft", "known_error": "In our tests on 21 metals, its reflectance near 633 nm missed the measured one by 4 percentage points in the median, but by 19 to 28 in copper, TiN and AuAl₂, and in an earlier test by 38 in VN."}, "notes": ["The spectrum is that of independent particles, without local fields or spin–orbit coupling. The free electrons' damping isn't calculated, but taken as 0.1 eV. The transitions between bands are smeared by 0.1 eV, and their lifetimes, which would smooth peaks and dips, are left out.", "A reflectance is a flat surface's at normal incidence, and the colour is that of its mirror reflection in daylight. They and ε are means over polarisations. The film is free-standing and has that mean ε, and the sunlight is AM1.5G. The sphere is far smaller than the wavelength, and a value for a range is a mean over photon energy.", "r²SCAN misplaces the f levels of La, so the transitions from or to them are unreliable.", "The lowest plasmon is taken as the first energy at which ε₁ rises through zero with an ε₂ under 2, or under 5 if that zero is sharp. The strongest peak of energy loss can lie far higher. Over 8 eV ε₁ often grazes zero, so the plasmon can be many eV wide, and another zero could have counted. Its energy hasn't been tested against measurement.", "The remaining notes are on the crystal's structure and ground state.", "r²SCAN puts the magnetic metals Cr, Fe and Co too low in energy beside many of their compounds, so one that has been made can seem unstable, most of all where that element is among its competing phases."], "structure": {"cell": {"a": 7.163, "c": 19.775}, "sites": [["La", "9b", 0.0036, 0.6621, 0], ["La", "9b", 0.0158, 0.3419, 0.1626], ["Co", "3a", 0, 0, 0.4088], ["Rh", "3a", 0, 0, 0.2503], ["Rh", "3a", 0, 0, 0.7545], ["Pt", "3a", 0, 0, 0.9119]], "relaxed_in": "r²SCAN", "starting_structure": "a calculated one from the Alexandria database"}, "values": {"unscreened_plasma_energy_of_free_electrons_eV": 2.32, "polarisation_of_plasmon_and_onset": "none, as they are those of the mean ε", "lowest_plasmon_eV": 10.45, "interband_onset_eV": null, "reflectance_percent": {"450 nm": 50, "550 nm": 51, "633 nm": 52, "650 nm": 53}, "permittivity_at_633_nm": {"ε1": -0.4, "ε2": 18}, "interband_ε2": {"0.5 eV": 52, "0.75 eV": 39, "1 eV": 35, "1.25 eV": 28, "1.5 eV": 25, "2 eV": 18, "3 eV": 13, "5 eV": 6.9}, "plasmonic_quality_−ε1/ε2_at_633_nm": 0.02, "colour_CIELAB": {"L*": 77, "a*": -1, "b*": 1, "C*": 2}, "sunlight_absorbed_by_an_opaque_piece_percent": 44, "daylight_through_a_10_nm_film_percent": 25, "width_of_hyperbolic_range_eV": 0.0, "absorption_of_a_small_sphere_in_water_um2_per_um3": {"400 to 700 nm": 16, "700 to 1350 nm": 5.3}, "mean_interband_ε2_from_800_to_2500_nm": 35}, "ground_state": {"method": "r²SCAN", "program": "dft", "energy_above_hull_meV_per_atom": 81, "magnetic_order": "none"}, "notes_on_the_results": {"notes": ["The free electrons' plasma energy is 2.32 eV (2.3 across c and 2.4 along c). The mean ε₁ first rises through zero at 0.59 eV, but with an ε₂ of 48 that is too damped to count as a plasmon. The lowest zero that is sharp, or has little loss, is the plasmon at 10.45 eV.", "The mean ε₂ of the transitions between bands is already over 1 at 0.3 eV, the lowest energy that is looked at, so no onset is given. A clear window, in which it stays under 1 just above the plasmon, is looked for only where the plasmon lies under 5 eV.", "At 633 nm, by axis, ε is 0.84 + 17i across c and −2.9 + 21i along c. Depending on the polarisation, it reflects 50% across c and 57% along c, a contrast of 7 points.", "The absorption of a small sphere of it in water has no strong, clear peak between 0.5 and 5 eV, but rises to 78 μm² per μm³ by 5 eV. The sphere's plasmon needs ε₁ near −3.5 and a small ε₂.", "From 1.80 eV to 3.17 eV, ε₁ is negative for one polarisation and positive for another, and that is the widest of several such stretches. But to count as hyperbolic it has to be larger in size than ε₂ in both, and no such range is 0.05 eV wide. Within that stretch it comes nearest at 2.06 eV, where ε is 1.5 + 16i across c and −1.8 + 19i along c."]}, "run_times": {"this_property": ["r²SCAN single point with independent-particle optics (10 atoms, 6×6×6 k-mesh, 241 bands, k·p interpolation between the k-points): 4.7 min on 4 vCPUs (AMD EPYC)."]}}